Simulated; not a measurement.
{"formula": "BN", "space_group": "P6_3mc", "property": "point defect", "of": {"defect": "Be on B's site"}, "method": {"name": "r²SCAN supercell at one k-point, searched from several starting structures in PBEsol, corrected for its size, and set against HSE06's band edges", "program": "VASP 6.6.1, with our DFT code for the band edges and the permittivity, and pydefect 0.10.1 for the correction", "known_error": "Twenty-four acceptors' levels were 0.26 eV from measured ones on average, and mostly too deep, and localised holes were up to 0.8 eV too deep; formation energies were 0.5 eV off for Schottky and Frenkel pairs, nearly all in halides, and a like calculation of neutral oxygen vacancies was 0.8 eV off."}, "notes": ["Charges from +1 to −1 were calculated, in a supercell of 128 atoms whose images lie 9.8 Å apart. There, at one mean-value k-point, away from Γ, VASP relaxed eight defect structures with PBEsol, and then, with r²SCAN, the best at each charge that the defect held. A relaxation stops, often at its first step in the second functional, once it is predicted to gain under 4 meV more in the first or 8 meV in the second, and that gain is counted. One that runs out of steps may have up to 50 meV left. The size correction (after Kumagai and Oba) uses a static permittivity of 6.7 to 7.2 by axis.", "The remaining notes are on the crystal's structure and ground state.", "The gap in r²SCAN is typically 20 to 30% too narrow, by our tests."], "caution": "Some of these results are doubtful; see the notes after them.", "values": {"host_band_gap_eV": 6.53, "stable_charges": [0, -1], "further_charges_may_be_stable": true, "transition_levels": [{"charges": "0/-1", "above_valence_band_eV": 0.35, "below_conduction_band_eV": 6.18}], "formation_energy_with_fermi_level_at_valence_band_top_eV": {"0": 2.61, "-1": 2.96}, "formation_energy_with_fermi_level_in_mid_gap_eV": -0.31, "growth_for_these_energies": {"favours_the_defect": "most", "chemical_potentials_from_elements_at_0_K_eV": {"Be": -1.34, "B": -1.57}, "in_equilibrium_with": ["N₂ gas at 1000 K and 1 bar", "solid Be₃N₂ from the Materials Project"]}, "unpaired_electrons": {"0": 1, "-1": 0}}, "measured": ["Measured on BN (zinc blende, F-43m): defect level above the valence band 0.3 eV (for Be, acceptor, activation energy, electrical measurements).", "Measured on BN (cubic, F-43m): defect level above the valence band 0.23 eV (single crystal, for Be, 298 to 873 K, acceptor, activation energy from resistance slope, resistance vs temperature).", "Measured on BN (cubic (zincblende), F-43m): defect level above the valence band 0.23 eV (single crystal, for Be, acceptor, activation energy from electrical properties).", "Measured on BN (cubic, F-43m): defect level above the valence band 0.23 eV (for Be, acceptor, activation energy)."], "structure": {"cell": {"a": 2.544, "c": 4.208}, "sites": [["B", "2b", "1/3", "2/3", 0], ["N", "2b", "1/3", "2/3", 0.3746]], "relaxed_in": "r²SCAN", "starting_structure": "a calculated one from the Materials Project"}, "ground_state": {"method": "r²SCAN", "program": "our DFT code", "energy_above_hull_meV_per_atom": 78, "magnetic_order": "none"}, "notes_on_the_results": {"notes": ["Aligned by the mean electrostatic potential, HSE06's valence-band top lies 0.69 eV below r²SCAN's, and its conduction-band bottom 0.12 eV above r²SCAN's, whose gap is 5.72 eV with the supercell's settings. Unless it is said below, a deep level stays put while those edges move, so its depth changes by that edge's shift.", "At the level (0/−1) the hole is localised on a single N (one with 3 B and 1 Be neighbours), though it is at the point of spreading. Its energy is taken from the orbital that it empties, in the distorted cell with that orbital filled, since r²SCAN would spread it out, and moves with the valence-band top from r²SCAN to HSE06. In our tests holes that spread this far over their neighbours came out 0.2 to 0.3 eV too deep in a cell of the usual size. So this acceptor may really be shallow. It isn't known whether the defect can turn positive, since no starting structure put a second hole into the first one's distortion.", "At a charge of −1, it has 4 N at 1.65 Å, where B had 4 N at 1.56 Å. At a charge of 0 the defect has the localised hole. 34% of its orbital is on one N. The N's 3 bonds to B, of 1.52 Å, lengthen by 0.01 Å, and its bond to Be, of 1.66 Å, lengthens by 0.22 Å.", "The following capture's numbers are only for information, and aren't settled, since the carrier is loosely trapped, and in GaN such a one's emission came out 0.8 eV too low. At a charge of 0 the defect can capture an electron from the conduction-band bottom, which frees 6.18 eV. The atoms then move, by 0.6 amu^½ Å in mass-weighted distance, and give 0.66 eV to phonons, so the emission peaks at 5.52 eV. Of that relaxation, 0.16 eV is the correction for the cell's size, mostly for the ions' polarisation beyond it. The motion and its forces are only those within the cell. By the forces that set off that motion, the phonons' mean energy is 113 meV, and so the Huang–Rhys factor is 5.9. That makes the band 0.64 eV wide at half its height in the cold, and 0.65 eV at 300 K. The two states' parabolas cross 11.5 eV up, which is the classical barrier to capture without light. Any error in HSE06's gap passes into these energies.", "N₂ is taken as no richer than at 1000 K and 1 bar, and all else is at 0 K. With the Fermi level less than 3.57 eV below the conduction-band bottom its energy is below zero, so it would form until it had pushed the Fermi level back.", "Only the nearest neighbours are listed, so longer bonds may be left out. HSE06 often makes so wide a gap too narrow, by a few tenths of an eV or, in the widest, by over 2 eV, so levels may lie further from one edge or both than is given, and one just inside the true gap may be missed. The edges' error also passes into the formation energies of charged states, and of those with a shallow or localised carrier.", "The remaining notes are on the crystal's structure and ground state.", "The crystal lies 78 meV per atom above another structure of this formula, a measured one (COD 9008997) in space group P6_3/mmc, whose strongest bonds, judged by their lengths, form layers."]}, "run_times": {"this_property": ["Our DFT code, r²SCAN single point (4 atoms, 486 k-points): 4 s on 4 vCPUs (AMD EPYC).", "Our DFT code, HSE06 single point with band energies, 2 runs (4 atoms, 320 k-points, bands at 1 k-point): 5 to 6 s each on 16 vCPUs (AMD EPYC).", "Our DFT code, r²SCAN single point with band energies (4 atoms, 1,008 k-points, bands at 4 k-points): 5 s on 4 vCPUs (AMD EPYC).", "Our DFT code, r²SCAN DFPT Γ-point phonons, permittivity and Born charges with their ground state (4 atoms, 486 k-points, further k-points of its own for the field's response): 9 s on 4 vCPUs (AMD EPYC).", "pydefect, finite-size charge corrections, 10 runs: 2 to 5 s each on 4 vCPUs (AMD EPYC), summing to 24 s.", "Its runs, timed or not, include those on the perfect crystal, and any on an element, but not those behind its hull of competing phases."]}}